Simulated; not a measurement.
{"defect": "a vacancy of O", "place": "0.5 Å into the amorphous Si₂N₂O from interface 2, Si(001) under Si₂N₂O", "stack": "Si₂N₂O on Si(001)", "series": ["the O vacancy in a stack of Si₂N₂O on Si(001), by its depth at interface 2, Si(001) under Si₂N₂O"], "model": "The clean cell has 244 atoms and is 11.5 × 11.5 Å in the plane. It repeats 18 Å of Si and 10 Å of amorphous Si₂N₂O, with no vacuum. In the plane the Si has r²SCAN's lattice constant (a = 5.444 Å). The film is one small, fully bonded network of about 2.9 g/cm³, which stands in for the glass. The channel's atoms with one, two and three bonds to O or N number 2, 6 and 1 at interface 1, and 2, 6 and 1 at interface 2. The cell is one of 48 networks that were annealed by switching bonds under a model of springs, with eight H atoms on chosen sorts of site. The learned potential PET-MAD relaxed the lowest, and r²SCAN chose among eight for a low energy, a clean gap, a small field in the channel and a usual density. The first choice broke bonds as it aged, and this is a later one. The cell was aged until 47 anneals and pushes with PET-MAD proposed nothing that r²SCAN put 0.01 eV lower. r²SCAN then relaxed its atoms and its period. A real interface has many local structures, and this is only one.", "method": "Plane-wave PAW DFT in our DFT code, with waves that fade out about a cutoff of 510 eV and end at 561, the one k-point (¼, ¼, ¼) and 0.01 eV of Gaussian smearing. The meta-GGA r²SCAN and the screened hybrid HSE06 each relaxed all the atoms, at a fixed lattice. The learned potential PET-MAD, which knows no charge, relaxed 48 starts near this site and proposed 12 forms. Rough neutral single points, and then the relaxed states' orbitals, suggested which charges could be stable with the Fermi level between about -1.6 and 2.7 eV on HSE06's scale below. No charge past ±4 was tried, nor past ±2 in a cell that differs from the clean one only by an O atom or an added H. r²SCAN relaxed the likeliest forms, and some that were built by rule, with the charge +2, +1 or 0. In each charge that it held, it also relaxed any new form among the lowest two that another learned potential found from those forms and 32 or more distortions. That search had two rounds, whose starts and forms are counted together, repeats included. The second had more and other distortions, and handed up to twice as many forms to r²SCAN. HSE06 relaxed the lowest of them and further starts, with the charge 0. Each charge's lowest state was then solved again, in every functional, with a free spin and a search for lower electronic states. A charge counts only if it stays at the defect. Its periodic images are removed by this study's own solution of Komsa and Pasquarello's model, with a Gaussian charge and a fitted dipole between layers of calculated permittivity, lined up at the far atoms. As a check, HSE06 relaxed each state again in a cell of twice the area, without that search. A layer's band edges are calculated apart, in the same functional on a k-mesh, and lined up by the potential at its inner atoms. They are the bulk material's, and lack a thin layer's confinement, though a monolayer's are those of the lone sheet. A crystal's have r²SCAN's shift from spin–orbit coupling, which nothing else has, and a glass's lie in the tails of its bands. No energy has vibrations or temperature.", "known_errors": "Against 10 measured levels of dangling bonds at Si and SiC under SiO₂, HSE06 was 0.58 eV off on average (28% of the gap). That failed our check, as it did no better between like cases than predicting no change. On Si its +1/0 levels were on average 0.31 eV too low (28%), and its 0/−1 levels 0.13 eV too high (12%). On SiC those of a C adatom over a second-layer C, which may not be the measured centre, were 2.01 eV too high (62%). Against 46 measured levels of main-group defects in bulk crystals, placed in the middle of such stacks' channels, HSE06 gave a value for 43, and was 0.13 eV off on average (7% of the gap). That missed our marks, but beat predicting no change between like cases. Against 24 measured levels of transition metals placed likewise, HSE06 was 0.18 eV off on average (13% of the gap). That passed our check. Against 9 measured levels in insulators, which are less surely assigned, HSE06 gave a value for 7, and was 0.54 eV off on average (8% of the insulator's calculated gap), mostly too low. That missed our marks, but beat predicting no change between like cases. Against 36 measured valence offsets at insulators, HSE06 was 0.73 eV off on average (36% of their size), mostly too low. That missed our marks, but beat predicting no change between like cases. HSE06's isotropic hyperfine couplings were a median of 22% from 9 measured ones. That missed our marks, but beat predicting no change between like cases. A 4×4 k-mesh moved r²SCAN's formation energies of seven defects by up to 0.03 eV (about 1%) in a stack on Si that is 12 Å wide, and a Si vacancy's by 0.18 eV (about 5%) in one of 11 Å. The search for forms had one round unless the method says two, and it can miss a lower one, above all in a glass. After one round, a harder search put some charge over 0.1 eV lower in r²SCAN in 18 of 70 random defects, by 0.55 eV on average (19% of those formation energies) and up to 1.3. After two, a third round did so in 8 of 50 others, by 0.47 eV on average (23% of those formation energies) and up to 1.0. A state with fewer than two unpaired electrons had our DFT code's light search for lower electronic states, and its standard one lowered none of 180 such states. In 139 defects, VASP's r²SCAN levels on the same structures differed by 0.02 eV on average (0.8% of the first layer's HSE06 gap).", "notes": ["Other charges were tried only in r²SCAN, which gave none that HSE06 took up. This cell can't show a shallow level.", "The defect may have further levels in its own layer's wider gap, since a charge whose orbital lies in the bands of Si can't be kept on it here."], "conventions": "Edges, levels and orbitals count from each functional's own valence edge of Si, where that layer comes nearest to the defect. A formation energy has the Fermi level there, and exchanges atoms with O₂ molecules. Atoms keep their numbers in the clean stack. The near atoms' places count from the defect's centre, with z across the layers. Each is at its periodic image nearest that, so a bond may cross the cell's edge. An IAO charge is an atom's charge in our DFT code's intrinsic atomic orbitals.", "the_site_in_the_clean_stack_in_HSE06": {"atoms": [{"atom": "O238", "bonds_angstrom": ["Si 1.588", "Si 1.610"], "bond_angles_degrees": [142.6], "iao_charge": -0.91}], "distances_between_its_neighbours_angstrom": [3.03]}, "band_edges_eV": {"HSE06": {"Si": {"valence": 0.0, "conduction": 1.13}, "amorphous Si₂N₂O": {"valence": -1.76, "conduction": 3.25}}, "HISS": {"Si": {"valence": 0.0, "conduction": 1.41}, "amorphous Si₂N₂O": {"valence": -2.06, "conduction": 3.82}}, "TASK": {"Si": {"valence": 0.0, "conduction": 1.0}, "amorphous Si₂N₂O": {"valence": -1.63, "conduction": 3.66}}, "r²SCAN": {"Si": {"valence": 0.0, "conduction": 0.76}, "amorphous Si₂N₂O": {"valence": -1.41, "conduction": 2.66}}, "G₀W₀ from HSE06, in the bulk crystal, on HSE06's scale, with no like correction to the defect's levels": {"known_error": "G₀W₀'s edges aren't shown to be better than the hybrids'. It has no vertex terms or vibrations, its gap of Si is 1.41 eV, or 26% over the 1.12 measured at room temperature, and a start from r²SCAN made seven crystals' gaps 6 to 15% narrower.", "Si": {"valence": -0.55, "conduction": 0.86}}}, "lowest held charges as the Fermi level rises through the gap of Si": {"HSE06": ["0"], "HISS": ["0"], "TASK": ["0"], "r²SCAN": ["0"]}, "charge_states": [{"charge": "0", "formation_energy_eV": {"HSE06": 3.78, "HISS": 4.13, "r²SCAN": 3.94}, "in_HSE06": {"net_spin_moment_mu_B": 0, "atoms": [{"atom": "Si203", "bonds_angstrom": {"O241": 1.666, "N124": 1.728, "N147": 1.767, "Si6": 2.363}, "bond_angles_degrees": [102.9, 107.2, 107.5, 107.8, 114.1, 117.5], "iao_charge": 1.23, "iao_charge_in_the_clean_stack": 1.64}, {"atom": "Si6", "bonds_angstrom": {"N135": 1.763, "Si15": 2.353, "Si203": 2.363, "Si14": 2.469}, "bond_angles_degrees": [104.4, 105.1, 106.2, 111.7, 114.1, 114.2], "iao_charge": 0.38, "iao_charge_in_the_clean_stack": 0.96}], "distances_across_the_defect_angstrom": {"Si203–Si6": 2.36}, "new_bonds_angstrom": {"Si6–Si203": 2.36}, "largest_move_of_a_host_atom_angstrom": {"within 5 Å": 0.62, "beyond": 0.29}, "included_correction_for_periodic_images_eV": 0.0, "near_atoms_angstrom": {"Si203": [0.95, -0.6, -0.65], "Si6": [-0.53, -0.37, 1.18], "O241": [0.46, 0.47, -1.83], "N135": [-2.2, -0.62, 0.7], "N124": [2.55, -0.31, -0.06], "N147": [1.08, -2.19, -1.4], "Si14": [-0.15, 1.66, 2.54], "N164": [-1.66, -2.16, -1.66], "Si204": [0.63, 1.77, -2.79], "Si218": [-2.82, -1.79, -0.48], "Si15": [0.03, -2.17, 2.6], "Si187": [-0.34, -3.21, -1.51], "O234": [0.66, 3.11, -1.86], "Si3": [0.04, 3.66, 1.33], "O240": [1.5, 3.55, 0.58], "Si7": [3.68, -0.06, 1.3], "N143": [-2.33, 0.08, -3.15]}}, "change of HSE06's formation energy in a cell of twice the area, eV": 0.0}], "charges_tried_and_not_held": {"r²SCAN": {"+2": "a hole lay in the stack's own filled states, wholly or in part", "+1": "a hole lay in the stack's own filled states, wholly or in part"}}, "agreement_of_the_functionals": {"formation_energies_of_one_sign": "1 of 1"}, "run_times": ["r²SCAN relaxation in our DFT code, 8 runs (243 to 244 atoms): 43 to 379 s each on 16 vCPUs (AMD EPYC, Intel Xeon).", "search of the defect's forms with the learned potential PET-MAD, 2 runs (243 atoms): 230 to 380 s each on 16 vCPUs (AMD EPYC, Intel Xeon).", "r²SCAN single point with a search for lower states in our DFT code, 2 runs (243 to 244 atoms): 87 to 125 s each on 16 vCPUs (AMD EPYC).", "r²SCAN rough single points on the proposed forms in our DFT code, 4 runs (243 atoms): 55 to 102 s each on 16 vCPUs (AMD EPYC, Intel Xeon 6975P-C).", "relaxations with a learned potential, and not DFT, 2 runs (243 atoms): 5 s each on one shared H100.", "HSE06 relaxation in our DFT code, 2 runs (243 to 244 atoms): 251 to 592 s each on 16 vCPUs (AMD EPYC, Intel Xeon).", "HSE06 single point with a search for lower states in our DFT code, 2 runs (243 to 244 atoms): 364 to 1,011 s each on 32 vCPUs (AMD EPYC, Intel Xeon).", "HISS single point with a search for lower states in our DFT code (243 atoms): 50 s on one H100.", "HISS single point with a search for lower states in our DFT code (244 atoms): 365 s on 32 vCPUs (AMD EPYC).", "TASK single point with a search for lower states in our DFT code (243 atoms): 14 s on one H100.", "TASK single point with a search for lower states in our DFT code (244 atoms): 93 s on 16 vCPUs (AMD EPYC).", "HSE06 relaxation in our DFT code (488 atoms): 35 s on one H200.", "HSE06 relaxation in our DFT code (487 atoms): 34 s on one H100."]}